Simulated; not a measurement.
{"property": "core-level binding energies and their shifts (XPS)", "surface": "α-cristobalite SiO₂(101) with 2.4 OSiMe₃ and 2.4 OH per nm²", "species": "SiH2 (silylene), after a reaction on the surface. It has become CH5Si (with CH3 from the slab, bonded to the surface's Si). Within the slab 1 Si–C bond opened.", "structure_from": "r²SCAN+rVV10 in our DFT code relaxed it, after a search with a learned potential. That search was for the whole adsorbate and met this product on the way, so other products may lie lower, and the barrier to it wasn't calculated. In that functional it lies at -2.73 eV from the clean slab and the free adsorbate.", "series": ["Core levels of the products of the adsorption of SiHx on α-cristobalite SiO₂(101) with 2.4 OSiMe₃ and 2.4 OH per nm², changing the number of H", "Core levels of the products of the adsorption of SiH2 on the metals, nitrides and oxides that meet in selective deposition, changing the surface"], "slab": "The slab was cut from the bulk crystal, with two sheets of tetrahedra. Its lowest layers are held at the bulk's places, and their cut bonds are capped with H. Its top was annealed with the learned potential PET-MAD-S 1.6, and r²SCAN+rVV10 then chose among several forms. SiMe₃ took the place of H in half of the silanols. Here its cell has 64 O, 37 Si, 50 H and 12 C in all, on 1.63 nm², which makes 0.61 of the added species per nm². The groups are crowded, and this is one of several ways to place them.", "definition": "A binding energy is the energy that takes one electron out of that atom's core shell, with the other electrons relaxed and the nuclei held, as in the main line of an X-ray photoelectron spectrum (XPS). It counts from the clean face's vacuum level, with the substrate's own lines held where they are on the clean face, as spectra are aligned in practice. A measured spectrum counts from the sample's Fermi level, and so lies several eV lower, so it's the distances between the lines here, the substrate's included, that compare with one. A shift is this line less the other, so that a positive one is a higher binding energy. Its initial-state part is the change in the depth of the shell's Kohn–Sham level without a hole, and its final-state part is the rest, which is negative where the hole is better screened. Satellites, multiplets and vibrations are left out.", "method": "Plane-wave PAW DFT in VASP 6.6.1, in r²SCAN, HSE06 and PBEsol, all on that one structure, with a cutoff of 450 eV, real-space projectors, Gaussian smearing of 0.05 eV, the Γ point, and the Coulomb kernel cut off across the vacuum. The PAW files are O, Si_GW, H and C. Each energy is the difference of two self-consistent total energies, with and without the hole (ΔSCF). The hole is spherical and has no spin, and the rest of the core is frozen. The runs have no spin. The electron leaves the slab. Our own classical correction turns the thin slab, with a hole in every cell, into a thick solid with one hole. It treats the hole as a charge in a layered dielectric (after Komsa and Pasquarello, Phys. Rev. Lett. 110, 095505, 2013), whose permittivity is the slab's own answer to a field in r²SCAN. With a hole the bands' fillings are held, with few or no empty bands, so VASP's warnings of too few bands and of their order are expected. The energy is minimised until a step gains under 3 meV, or for at most 16 steps (twice, if those still gain over 30), in PBEsol from the ground state's orbitals, and then in each other functional from the last one's. That aims at the state which grows out of the ground state, though where the hole pulls an empty level down, electrons can drift into it. Charges are Bader's, from critic2, and count the hole's own. They're only a rough guide to a shift, since a hole makes its atom's basin swell, and the border between two atoms of one element moves easily. So a species' gain of Bader electrons overstates what the hole draws from the slab, most of all where its atom is bonded to the surface. A bond here is a distance within about 0.4 Å of the sum of two covalent radii. For H that is 0.3 Å, so a line's fragment may be named without an H that bridges to the surface.", "scale": "The calculation gives only differences, so each functional is made to match one measured line of each element, which no shift depends on: Si 2p3/2 at 107.1 eV in SiH4 gas (our estimate from the 107.3 eV that Ozaki et al., 2016 give for Si 2p, which we take for the doublet's centre); C 1s at 290.84 eV in CH4 gas (as given by Wang and Chong, 2025); O 1s at 539.9 eV in H2O gas (as given by Ozaki et al., 2016).", "known_errors": "Our lab check was on OH, water and small molecules on oxides, half of them on TiO₂. r²SCAN missed 14 measured shifts between two lines of one element in one sample by 0.30 eV on average, or 11% of their mean size (HSE06 by 0.31 eV and PBEsol by 0.29 eV), and by 1.1 at most, and had the right sign in 14 of the 14 of 0.2 eV or more. It missed 4 distances between lines of unlike elements by 0.34 eV on average, or 0.16% (HSE06 by 0.26 eV and PBEsol by 0.53 eV), and by 0.5 at most. That met our own marks. It had no case like this one, with such a species on this sort of substrate, so these values' errors may be larger. On the molecules by which we chose the PAW files, r²SCAN's shifts differed on average from those of all-electron PySCF, whose whole core relaxes, by 0.18 eV for Si (7%; 6 molecules; 0.11 eV in the final-state part alone), 0.05 eV for C (1%; 10 molecules; 0.03 eV in the final-state part alone) and 0.03 eV for O (2%; 8 molecules; 0.05 eV in the final-state part alone). In tests on a few insulators and semiconductors, a line moved by 0.03 eV on average and 0.16 at most with the holes twice as far apart, at the same coverage (21 holes, in PBEsol); by 0.03 eV on average and 0.10 at most with a thicker slab (9 holes, in PBEsol); by 0.01 eV on average and 0.08 at most with a finer k-mesh (15 holes, in PBEsol); by 0.03 eV on average and 0.13 at most with a cutoff of 600 eV and exact projectors (9 holes, in r²SCAN). Between our thin slabs of one compound, the distance of the substrate's own lines from each other varies by up to about 0.4 eV (0.7 in SrTiO₃). No shift of a surface species from a free molecule was checked against measurements, and such a one also has the error of the face's vacuum level. The lines are for this coverage, and include the field of the species in the other cells. In three PBEsol tests outside metals, a quarter of the coverage moved a line by 0.14 to 0.37 eV, or 14 to 27% of the species' change to the vacuum level. A line also depends on its structure: bonds 0.02 Å shorter moved one molecule's Hf 4f by 0.22 eV.", "substrate": {"about": "Its own lines are of a hole on one atom near the clean slab's middle, which is only 7 Å under its outermost atoms, moved by their initial-state shifts to the mean of that element's atoms there.", "binding_energy_eV": {"Si 2p3/2": {"r²SCAN": 107.84, "HSE06": 107.87, "PBEsol": 107.58}, "O 1s": {"r²SCAN": 537.27, "HSE06": 537.23, "PBEsol": 537.22}}, "electronic_permittivity_in_the_slab's_middle_in_r²SCAN": 2.2, "change_of_the_vacuum_level_from_the_clean_face's_in_r²SCAN_eV": 0.06}, "lines": [{"line": "Si 2p3/2", "atom": "Si1", "which_is": "Si in SiH2, bonded to 2 H, and to C and Si of the surface", "atoms_like_it_with_itself": 1, "bond_lengths_ang": {"H": [1.49, 1.49], "surface C": [1.88], "surface Si": [2.36]}, "height_over_the_clean_face's_outermost_heavy_atom_ang": -1.0, "binding_energy_eV": {"r²SCAN": 104.77, "HSE06": 104.8, "PBEsol": 104.76}, "shifts": [{"from": "the substrate's own line", "eV": {"r²SCAN": -3.08, "HSE06": -3.07, "PBEsol": -2.82}, "initial-state_part_in_r²SCAN_eV": -2.44, "final-state_part_in_r²SCAN_eV": -0.64}, {"from": "free SiH2's Si bonded to 2 H", "eV": {"r²SCAN": -3.52, "HSE06": -3.51, "PBEsol": -3.66}, "initial-state_part_in_r²SCAN_eV": -1.55, "final-state_part_in_r²SCAN_eV": -1.97}], "in_r²SCAN": {"bader_charge_without_and_with_the_hole_e": [1.98, 0.85], "species'_gain_of_bader_electrons_with_the_hole": 1.3, "correction_for_the_hole's_images_already_included_eV": 2.2}}, {"line": "Si 2p3/2", "atom": "Si2", "which_is": "surface Si bonded to O and 2 C, and to Si of the species", "atoms_like_it_with_itself": 1, "bond_lengths_ang": {"O": [1.67], "C": [1.86, 1.87], "species Si": [2.36]}, "height_over_the_clean_face's_outermost_heavy_atom_ang": -1.4, "binding_energy_eV": {"r²SCAN": 105.47, "HSE06": 105.51, "PBEsol": 105.45}, "shifts": [{"from": "the substrate's own line", "eV": {"r²SCAN": -2.37, "HSE06": -2.36, "PBEsol": -2.14}, "initial-state_part_in_r²SCAN_eV": -1.75, "final-state_part_in_r²SCAN_eV": -0.62}], "in_r²SCAN": {"bader_charge_without_and_with_the_hole_e": [2.18, 1.34], "correction_for_the_hole's_images_already_included_eV": 2.18}}, {"line": "C 1s", "atom": "C3", "which_is": "surface C bonded to 3 H, and to Si of the species", "atoms_like_it_with_itself": 1, "bond_lengths_ang": {"H": [1.09, 1.09, 1.09], "species Si": [1.88]}, "height_over_the_clean_face's_outermost_heavy_atom_ang": -1.0, "binding_energy_eV": {"r²SCAN": 288.85, "HSE06": 288.86, "PBEsol": 288.86}, "in_r²SCAN": {"bader_charge_without_and_with_the_hole_e": [-0.73, -1.4], "correction_for_the_hole's_images_already_included_eV": 2.2}}], "agreement_of_the_functionals": {"shifts_whose_sign_they_agree_on": 3, "shifts_whose_sign_they_disagree_on": 0, "their_mean_span": "0.21 eV, or 7% of the shifts' mean size"}, "clean_face's_top_atoms'_binding_energies_in_r²SCAN_eV": ["C bonded to 3 H and Si, 0.0 Å deep: 289.00", "Si bonded to O and 3 C, 1.4 Å deep: 105.70", "Si bonded to 4 O, 4.9 Å deep: 107.86", "C bonded to 3 H and Si, 0.8 Å deep: 288.84", "C bonded to 3 H and Si, 1.9 Å deep: 288.60", "Si bonded to 4 O, 4.3 Å deep: 107.73"], "structure": {"about": "In Å, with z along the outward normal. The atoms with lines are numbered, and the rest of the species and the slab's nearest atoms follow.", "cell_ang": [[12.857, 0.0, 0.0], [-2.052, 12.692, 0.0], [0.0, 0.0, 23.0]], "atoms": ["Si1 0.00 0.00 0.00", "Si2 -2.32 -0.16 -0.40", "C3 0.50 1.81 -0.02", "H 0.77 -0.78 -1.01", "H 0.34 -0.58 1.34", "H 0.24 2.29 -0.97", "H -0.01 2.36 0.77", "H 1.58 1.92 0.14", "O -2.64 -1.09 -1.76", "C -3.29 -0.92 0.99", "C -2.90 1.58 -0.78", "H -4.34 -1.04 0.69", "H -2.28 2.04 -1.56", "H -3.93 1.59 -1.14", "H -2.83 2.22 0.10", "H -2.90 -1.90 1.26", "H -3.27 -0.29 1.88", "H -0.86 -2.72 0.71", "H -1.22 -2.86 -1.02", "H 2.35 2.28 -2.21", "Si -2.42 -0.69 -3.30", "H 2.03 -3.15 0.83", "O -1.07 0.20 -3.37", "H 2.02 4.45 1.04", "O 2.76 1.42 -2.35", "H -4.92 1.27 1.03", "C -1.06 -3.42 -0.10", "H 3.94 1.82 -0.09"]}, "run_times": ["the ground state of a slab in VASP, in PBEsol and then r²SCAN and then HSE06, with its answer to a field (163 atoms): 1,463 s on 16 vCPUs (AMD EPYC).", "a core hole of a slab in VASP, in PBEsol and then r²SCAN and then HSE06, 3 runs (163 atoms): 850 to 1,113 s each on 16 vCPUs (AMD EPYC, Intel Xeon)."]}